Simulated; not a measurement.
{"formula": "K4NiPd3O8", "space_group": "C2/m", "property": "magnetic ground state among collinear orders", "method": {"name": "r²SCAN+U (U = 2.4 eV on Ni)", "program": "dft", "known_error": "On oxides and halides with a U in our tests, it told rightly whether a magnet has a net moment or is an antiferromagnet in 158 of 184, missed measured ordered moments by 0.3 μB on average, and gave an order to 10 of 11 that really have none. Its competing phases and elements may have used any of our builds. Put on one zero, their energies agreed within 0.13 meV per atom in nine of ten, but about one magnetic run in fifty ended in another state."}, "notes": ["The moments are spins alone, and a site's is that within a sphere whose radius is about 0.4 of its atom's shortest bond.", "A label such as O2 counts that element's sites, in the structure's order.", "In our tests on oxides of divalent Mn or Ni, the gap in r²SCAN with a U was mostly too narrow, by up to 1.8 eV."], "caution": "Some of these results are doubtful; see the notes after them.", "values": {"magnetic_order": "antiferromagnetic", "kind_of_order_is_decided_in_this_method": false, "net_moment_μB_per_formula_unit": 0.0, "site_moments_μB": {"Ni": [1.68, -1.68], "O2": [0.04, -0.04], "O3": [0.04, -0.04]}, "list_of_orders": [{"order": "the ground state's order (spins opposed in all of the Ni–Ni pairs at 6.20 Å, half at 6.66 Å and none at 6.76 Å)", "energy_meV_per_magnetic_atom": -0.5}, {"order": "spins opposed in all of the Ni–Ni pairs at 6.20 Å, half at 6.66 Å and all at 6.76 Å", "energy_meV_per_magnetic_atom": -0.3}, {"order": "spins opposed in none of the Ni–Ni pairs at 6.20 Å, none at 6.66 Å and all at 6.76 Å", "energy_meV_per_magnetic_atom": -0.2}, {"order": "parallel spins", "energy_meV_per_magnetic_atom": 0}]}, "structure": {"cell": {"a": 11.779, "b": 6.2, "c": 6.755, "beta": 120.86}, "sites": [["K", "2a", 0, 0, 0], ["K", "2b", 0, 0.5, 0], ["K", "4e", 0.25, 0.25, 0], ["Ni", "2c", 0, 0, 0.5], ["Pd", "2d", 0, 0.5, 0.5], ["Pd", "4f", 0.25, 0.25, 0.5], ["O", "4i", 0.2353, 0, 0.2964], ["O", "4i", 0.2371, 0, 0.6858], ["O", "8j", 0.0461, 0.2547, 0.3533]], "relaxed_in": "r²SCAN+U (U = 2.4 eV on Ni)", "starting_structure": "a calculated one from the Alexandria database"}, "ground_state": {"method": "r²SCAN+U", "program": "dft", "energy_above_hull_meV_per_atom": 78}, "notes_on_the_results": {"notes": ["By their coarse meshes of k-points, the list's energies can be several meV off.", "The magnetic order is undecided, since the lowest states are too close to rank with confidence. One of them has a net moment of 2.0 μB per formula unit, and the values are for another. Spins are opposed in all of the Ni–Ni pairs at 6.20 Å and in half at 6.66 Å. The spins form alternating (110) layers, 5.3 Å apart. With its spins parallel, the net moment is 2.00 μB per formula unit, which counts the spin outside the spheres too.", "This is the lowest state found from seven collinear starts. The list's distances and energies, per Ni, are from rougher runs with fewer k-points, on the structure relaxed from parallel spins. With the full k-points, and relaxed only where that promised a gain, this state lies 0.5 meV per Ni below parallel spins. Relaxing this order promised next to no gain, so its structure is the one to which the parallel start relaxed. The list leaves out further states, from +0.5 up.", "The electrons with a U may settle in several states, and this is the lowest that a search found in this cell."]}}